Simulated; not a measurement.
{"formula": "CsLiPtCl6", "space_group": "P312", "property": "effective masses", "method": {"name": "r²SCAN+rVV10 without spin–orbit coupling or phonons, as the bare bands' conductivity masses, averaged over each edge's carriers at 300 K", "program": "The DFT code and BoltzTraP2 26.3.1"}, "notes": ["A carrier's mass is the harmonic mean over directions.", "The distance to the next band is the least at one k-point, among the states within 0.1 eV of the edge.", "Spin–orbit coupling on its heavy atoms can change the masses markedly.", "Coordinates of k are in the reciprocal axes of the conventional cell.", "The remaining notes are on the crystal's structure and ground state.", "In our tests on compounds of Rh, Ir, Pd, Pt or Au with oxygen or a halogen, the gap in r²SCAN+rVV10 was typically 30 to 50% narrower than HSE06's, which may itself be too wide.", "With spin–orbit coupling a gap in r²SCAN+rVV10 is usually too narrow, so it needn't be nearer the real one than the gap without."], "caution": "Some of these results are doubtful; see the notes after them.", "structure": {"cell": {"a": 6.278, "c": 7.789}, "sites": [["Cs", "1a", 0, 0, 0], ["Li", "1d", "1/3", "2/3", 0.5], ["Pt", "1f", "2/3", "1/3", 0.5], ["Cl", "6l", 0.3715, 0.0232, 0.6729]], "relaxed_in": "r²SCAN+rVV10", "starting_structure": "a calculated one from the Alexandria database"}, "values": {"electron_mass_mₑ": 8.1, "electron_masses_by_direction_mₑ": {"in the ab plane": 7.5, "along c": 9.6}, "electron_density_of_states_mass_mₑ": 12, "effective_density_of_conduction_states_at_300_K_per_cm3": 1e+21, "conduction_bottom_at": "near k = (0.67, −0.33, 0.08)", "distance_to_the_next_conduction_band_eV": 0.03, "hole_mass_mₑ": 11, "hole_masses_by_direction_mₑ": {"in the ab plane": 9.8, "along c": 14}, "hole_density_of_states_mass_mₑ": 14, "effective_density_of_valence_states_at_300_K_per_cm3": 1.4e+21, "valence_top_at": "M", "distance_to_the_next_valence_band_eV": 0.01}, "ground_state": {"method": "r²SCAN+rVV10", "program": "dft", "energy_above_hull_meV_per_atom": 78, "magnetic_order": "none"}, "notes_on_the_results": {"notes": ["The valence band comes within 0.02 eV of its top at a point near k = (0.67, −0.33, 0.08) too."], "on_the_method": {"known_error": "We have no test on bands as narrow as its electrons' and holes', whose masses depend strongly on the functional, and whose real carriers often hop as small polarons."}}, "run_times": {"this_property": ["r²SCAN+rVV10 single point with band energies, 3 runs (9 atoms, 48 k-points): from 4 s (bands at 1 k-point) to 7 s (bands at 30 k-points) on 4 vCPUs (AMD EPYC), summing to 18 s.", "r²SCAN+rVV10 single point with band energies, 3 runs (9 atoms, 48 k-points): from 8 s to 18 s (both of those: bands at 320 k-points) on 16 vCPUs, summing to 37 s.", "BoltzTraP2, band interpolation and Boltzmann transport (9 atoms, 7 bands, 212 irreducible k-points): 6 s on 4 vCPUs (AMD EPYC).", "Together these used 11 vCPU-minutes."]}}